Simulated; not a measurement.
{"formula": "Li2CaPuF8", "space_group": "I-4", "property": "relaxed structure and formation energy", "method": {"name": "r²SCAN+U (U = 1 eV on Pu)", "program": "dft", "known_error": "On 18 oxides and halides of Np and Pu in our tests, each left out of the fit of its elements' energies, it missed measured formation enthalpies by 0.04 eV per atom on average, but, partly against estimated enthalpies, it put some halides 0.05 to 0.27 too low."}, "notes": ["A learned potential took the relaxation's first steps, and DFT finished it. No distortion of lower symmetry was looked for, except any that an order of spins or orbitals brings, so the crystal may be unstable against one.", "The values with spin–orbit coupling rest on a further run, with no atom moved and the spins started along c. All the others leave it out.", "The hull is built from a list of measured and predicted phases of these elements, in the same method. Most of those were relaxed by a learned potential and then loosely by DFT, which in a few left the potential's cell as it was.", "The energies of the metals with a U, and of O₂, F₂ and Cl₂, each have a shift that is fitted to measured formation enthalpies.", "The density takes Pu's mass number as 244.", "A label such as Li1 counts that element's sites, in the structure's order.", "The formation energy is relative to bcc Li, fcc Ca, Pu's fitted energy and F₂'s fitted energy.", "Our list of phases has no other structure of this formula, so none was compared.", "The moments on plutonium are the spins alone, without the orbital moment, which opposes the spin and is usually as large or larger. The real moments on plutonium, and their order, may be quite different, or they may vanish.", "Plutonium has no stable isotope, so this crystal is radioactive.", "The formation energy isn't corrected for spin–orbit coupling.", "In our tests on NpO₂ and PuO₂, the gap in r²SCAN+U was 0.9 to 1.4 eV too narrow (against the measured gaps in McCleskey et al., J. Appl. Phys. 113, 013515, 2013).", "With spin–orbit coupling a gap in r²SCAN+U is usually too narrow, so it needn't be nearer the real one than the gap without.", "r²SCAN+U can choose the wrong magnetic order, or give one to a crystal that really has none."], "caution": "Some of these results are doubtful; see the notes after them.", "structure": {"cell": {"a": 5.188, "c": 10.922}, "sites": [["Li", "2a", 0, 0, 0], ["Li", "2c", 0, 0.5, 0.25], ["Ca", "2b", 0, 0, 0.5], ["Pu", "2d", 0, 0.5, 0.75], ["F", "8g", 0.1593, 0.2734, 0.9123], ["F", "8g", 0.1699, 0.776, 0.3303]], "relaxed_in": "r²SCAN+U (U = 1 eV on Pu)", "before_relaxation": {"source": "a calculated one from the Alexandria database", "space_group": "I-4", "cell": {"a": 5.264, "c": 11.042}, "sites": [["Li", "2a", 0, 0, 0], ["Li", "2c", 0, 0.5, 0.25], ["Ca", "2b", 0, 0, 0.5], ["Pu", "2d", 0, 0.5, 0.75], ["F", "8g", 0.1629, 0.2736, 0.9095], ["F", "8g", 0.1775, 0.7749, 0.3332]]}}, "values": {"formation_energy_eV_per_atom": -3.773, "energy_above_hull_meV_per_atom": 0, "band_gap_eV": 2.71, "gap_is_direct": true, "least_direct_gap_eV": 2.71, "density_g_per_cm3": 5.08, "volume_Å3_per_atom": 12.25, "magnetic_order": "ferromagnetic", "kind_of_order_is_decided_in_this_method": false, "net_moment_μB_per_formula_unit": 4.0, "band_gap_with_spin_orbit_eV": 2.56, "dimensions_of_bonding": 3, "is_polar": false, "nearest_neighbours_Å": {"Li–F": 1.9, "Pu–F": 2.25, "Ca–F": 2.33}, "neighbours": {"Li1": "4 F at 1.90 Å [LiF₄ tetrahedron, angles 105 to 119°]", "Li2": "4 F at 1.90 Å [LiF₄ tetrahedron, angles 102 to 125°]", "Ca": "8 F (4 at 2.33 and 4 at 2.36 Å) [CaF₈ triangular dodecahedron]", "Pu": "8 F (4 at 2.25 and 4 at 2.28 Å) [PuF₈ triangular dodecahedron]", "F1": "1 Li at 1.90 Å, 1 Pu at 2.28 Å and 1 Ca at 2.33 Å", "F2": "1 Li at 1.90 Å, 1 Pu at 2.25 Å and 1 Ca at 2.36 Å"}, "shortest_distances_of_other_pairs_Å": {"Li–Ca": 3.67, "Li–Pu": 3.67, "Li–Li": 3.77, "Ca–Pu": 3.77}, "lowest_mixture_of_other_formulas": [{"formula": "Li2PuF6", "space_group": "P-31m", "share_of_atoms": 0.75, "formation_energy_eV_per_atom": -3.575, "structure_is_from": "OQMD"}, {"formula": "CaF2", "space_group": "Fm-3m", "share_of_atoms": 0.25, "formation_energy_eV_per_atom": -4.259, "structure_is_from": "the Materials Project"}], "energy_above_that_mixture_meV_per_atom": -27}, "notes_on_the_results": {"notes": ["The lowest orders that were compared lie within 1 meV per magnetic atom of each other, so in this method the crystal would order only below about 10 K, if at all, unless other pairs of spins couple more strongly.", "Through its 4 F, each Li shares corners with 4 Ca and 4 Pu. Through its 8 F, Ca shares edges with 4 Pu, and corners with 8 Li. Through its 8 F, Pu shares edges with 4 Ca, and corners with 8 Li.", "The magnetic order is undecided, since the lowest states are too close to rank with confidence.", "An order of the f orbitals strains the crystal by up to 0.6% and shifts atoms by up to 0.04 Å, which is averaged out in the structure that is given.", "Occupations of the f shells' natural orbitals, out of 1 for each spin, with U = 1 eV on Pu: Pu, majority 0.99 × 4, 0.11, 0.07 × 2 and minority 0.09, 0.06 × 2, 0.05 × 3, 0.03. These 5f orbitals are found without spin–orbit coupling, which would mix them, so the real states are combinations of them.", "The electrons with a U may settle in several states, and this is the lowest that a search found in this cell. The orbitals with a U have less symmetry than the starting structure, and the atoms were free to follow.", "The band gap is direct, at a point near k = (0.18, 0.01, 1). Both edges of the gap belong to the majority spin. The conduction bands are as low at a point near k = (0.5, 0.5, 0.48), to within 0.01 eV. Here k is in the reciprocal axes of the conventional cell."]}, "run_times": {"relaxation_and_ground_state": ["The learned potential PET-OMat, first guess at the structure, which DFT may not use (12 atoms): 9 s on 4 vCPUs (AMD EPYC).", "r²SCAN+U single point, 13 runs (spin-polarised): from 20 s (12 atoms, 32 k-points, light settings) to 88 s (24 atoms, 36 k-points, light settings) on 4 vCPUs (Intel Xeon), summing to 11 min.", "r²SCAN+U single point, 5 runs (24 atoms, spin-polarised): from 35 s (45 k-points, light settings) to 58 s (128 k-points) on 16 vCPUs (Intel Xeon), summing to 3.6 min.", "r²SCAN+U search for the lowest filling of the orbitals, 3 runs (12 atoms, 16 k-points, spin-polarised, light settings): 15 to 61 s each on 4 vCPUs (Intel Xeon), summing to 2.1 min.", "r²SCAN+U relaxation, 5 runs (12 atoms, spin-polarised): from 42 s (75 k-points, 3 steps) to 2.3 min (256 k-points, 2 steps) on 16 vCPUs (Intel Xeon), summing to 8.2 min.", "r²SCAN+U single point with band energies, 2 runs (12 atoms, 256 k-points, spin-polarised): 64 s (bands at 51 k-points) and 67 s (bands at 137 k-points) on 16 vCPUs (Intel Xeon).", "r²SCAN+U single point with band energies (12 atoms, 45 k-points, bands at 20 k-points, spin-polarised): 56 s on 4 vCPUs (Intel Xeon).", "r²SCAN+U+SOC single point with band energies, 2 runs (12 atoms, 45 k-points): 50 s (bands at 20 k-points) and 4.4 min (with a search for the band edges over many further k-points) on 16 vCPUs (Intel Xeon).", "Together these used 6.0 vCPU-hours."]}}